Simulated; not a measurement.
{"formula": "La4YS4", "space_group": "I4/m", "property": "electric field gradients and quadrupole couplings", "method": {"name": "r²SCAN+rVV10", "program": "dft", "known_error": "In our tests on 74 crystals, 83 quadrupole couplings of various elements lay typically 10% from the measured ones, and within 25% four times in five, though small ones can be far off."}, "notes": ["The gradients are for atoms at rest. Vzz is the tensor's principal value of largest size. A coupling is the size of eQVzz/h, for the isotope's tabulated quadrupole moment Q (Stone, IAEA, INDC(NDS)-0833, 2021)."], "caution": "Some of these results are doubtful; see the notes after them.", "values": {"sites": {"La": {"Vzz_1e21_V_per_m2": 2.24, "asymmetry": 0.28, "Vzz_axis": "at right angles to c (towards a neighbouring S)", "isotope": "139La", "quadrupole_coupling_size_MHz": 11.2, "highest_NQR_line_MHz": 2.38}, "Y": {"Vzz_1e21_V_per_m2": 3.81, "asymmetry": 0.0}, "S": {"Vzz_1e21_V_per_m2": 0.56, "asymmetry": 0.74, "isotope": "33S", "quadrupole_coupling_size_MHz": 0.944, "highest_NQR_line_MHz": 0.514}}}, "structure": {"cell": {"a": 9.048, "c": 5.859}, "sites": [["La", "8h", 0.2014, 0.4025, 0], ["Y", "2a", 0, 0, 0], ["S", "8h", 0.0958, 0.7087, 0]], "relaxed_in": "r²SCAN+rVV10", "starting_structure": "a calculated one from the Alexandria database"}, "ground_state": {"method": "r²SCAN+rVV10", "program": "dft", "energy_above_hull_meV_per_atom": 81, "magnetic_order": "none"}, "notes_on_the_results": {"notes": ["At Y and S, a coarser mesh of k-points may change the gradient by up to a quarter, or by 0.04 × 10²¹ V/m² where it is small."]}, "run_times": {"this_property": ["r²SCAN+rVV10 single point with electric field gradients, 2 runs (9 atoms): 13 s (768 k-points) and 20 s (2,048 k-points) on 16 vCPUs (AMD EPYC)."]}}